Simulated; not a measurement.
{"property": "hyperfine couplings of a paramagnetic defect, as ESR and ENDOR would see them", "host": "orthorhombic Si₂N₂O", "formula": "Si2N2O", "defect": "C on a site of N next to a vacancy of N", "symbol": "C_N–v_N", "charge": -1, "spin_S": "1/2", "method": "Every coupling is calculated by DFT, and not measured, in the plane-wave PAW program VASP 6.6.1 (a patched build), with the tensors as in Szász, Hornos, Marsman and Gali (Phys. Rev. B 88, 075202). Each is under its method's name: the screened hybrid HSE06; DD-PBE0, an unscreened hybrid with a share of 1/ε∞ = 0.311 of exact exchange (with ε∞ from r²SCAN in our DFT code); the meta-GGA r²SCAN; or the GGA PBEsol. With less exact exchange a trapped carrier tends to spread further. The cell has 160 sites, on r²SCAN's lattice from our DFT code, with the Γ point alone, a cutoff of 400 eV and the PAW files C, N, O and Si_GW. The starting structure and the spin came from an earlier search over sites, shapes and spins, in r²SCAN and HSE06 in our DFT code. HSE06 relaxed it at that spin, aiming at forces under 0.05 eV/Å. Each method was then made self-consistent at that one structure and spin, from HSE06's orbitals. The contact term includes VASP's perturbative term for the core's polarisation at C, N and O, which VASP finds with a GGA's potential in every method. It leaves out the frozen core's polarisation at Si. The calculation is scalar-relativistic, with no spin–orbit coupling, and so has no g shift and no orbital term. It has no vibrations either. Nuclear spins, moments and abundances are from EasySpin's table, after Stone (IAEA INDC(NDS)-0658 and 0650).", "lab_check": "For nuclei other than transition-metal guests' own, the method passed its check against 73 measured couplings of 45 centres: HSE06's median error in a coupling's size was 7%, with 65 within 30%. DD-PBE0's was 7%, r²SCAN's 10% and PBEsol's 19%. HSE06's median error in 16 measured quadrupole couplings' sizes was 8%, and 58 of 71 centres had the point group of their source's model. Signs weren't checked, and many of the measured values were read from abstracts or from others' tables. Another 8 measured centres have no finished calculation.", "known_error": "In tests in HSE06 on a few centres, the largest coupling of the atom with the most spin changed by up to 7% in a cell twice as large (5 centres, in SiC, AlN, Si₃N₄ and HfO₂), by up to 3% with a higher cutoff and finer grids (9 centres), and by under 1% when relaxed further (10). In the first two of those tests, weaker couplings changed by up to 11% and 6%. All of those were at the Γ point. For five more centres in smaller cells of InGaZnO₄, In₂O₃ and ZnO, three of them at a mean-value point, the higher cutoff and finer grids changed none by over 4%. In narrower gaps the spin reaches further, and the errors are larger: for Se⁺ in Si, in PBEsol, 512 sites on a mesh changed the nearest Si's coupling by about 20%, and a weaker one by over a factor of two. Each PAW file was tested on a few small radicals or free ions, against all-electron X2C in PySCF in the same functional, with the coupling's operator by our own code. Each isotope below has VASP's error in a for the worst test with s-like spin, and for the worst with pure p or d spin, whose a comes from polarisation alone, where there was such a test. Those errors are percentages of the all-electron HSE06 value, and a positive one lies on the side away from zero. With p or d spin, much of r²SCAN's and PBEsol's difference from HSE06 in a is this error in the core's treatment, so b and the atoms' spins compare the functionals more fairly. The field gradients weren't tested in that way. Quadrupole couplings of B, Zn, Ga, Ge and In may be somewhat off. Searching 61 defects again, with three times the random moves, found a lower state at 7 of their 183 stable charges (4%).", "definitions": "Couplings are for H = S·A·I, with the state's whole spin S, and include the sign of the isotope's magnetic moment. The isotropic part a is the contact term. The axial part b is half of the dipolar principal value of largest size, so an axial tensor has a + 2b along its axis and a − b across it. At g = 2, 28.0 MHz splits a line by 1 mT. Vzz is the electric field gradient's principal value of largest size, and η is |Vxx − Vyy|/|Vzz|. In the methods other than HSE06, b and Vzz are from the principal values whose axes lie nearest to HSE06's. An atom's spin is the net spin, in electrons, of all the space that is nearer to it than to any other atom, so a vacancy's is shared among its neighbours. The parts by angular momentum are those within its PAW sphere, which misses much of a diffuse orbital and can take in some of a neighbour's. Places are in Å from the defect's middle. They and the axes are in the Cartesian frame of the primitive cell below. A small v is a vacancy.", "structure_in_HSE06": {"in_words": "One C lies on a 3-fold site of N, with 3 Si at 1.76 Å. A 3-fold site of N is empty, 2.59 Å from the C. Of the host's other atoms, these have drawn together: Si–Si from 3.04 to 2.55 Å.", "atoms_as_element_x_y_z_spin": ["C -0.23 -1.27 -0.01 0.00", "Si 0.44 2.51 -0.74 0.11", "Si -0.67 0.21 -0.85 0.17", "Si 0.59 1.13 1.70 0.42", "Si -0.68 -1.54 1.67 0.00", "Si 0.62 -2.62 -0.76 0.00"]}, "spin_on_all_atoms_by_element": {"HSE06": {"C": 0.0, "N": 0.2, "O": 0.07, "Si": 0.74}, "DD-PBE0": {"C": 0.0, "N": 0.19, "O": 0.07, "Si": 0.74}, "r²SCAN": {"C": -0.01, "N": 0.2, "O": 0.07, "Si": 0.74}, "PBEsol": {"C": 0.0, "N": 0.21, "O": 0.07, "Si": 0.72}}, "isotopes": {"¹³C": {"I": "1/2", "γ/2π_MHz/T": 10.708, "natural_abundance_percent": 1.07, "tests_on_radicals": {"with s-like spin": {"all_electron_a_in_HSE06_MHz": 288, "VASP's_error_percent": {"HSE06": 1, "r²SCAN": 9, "PBEsol": 5}}, "with pure p spin": {"all_electron_a_in_HSE06_MHz": 83.2, "VASP's_error_percent": {"HSE06": 5, "r²SCAN": 40, "PBEsol": 19}}, "VASP's_error_in_b_in_HSE06_percent": 3}}, "²⁹Si": {"I": "1/2", "γ/2π_MHz/T": -8.465, "natural_abundance_percent": 4.6832, "tests_on_radicals": {"with s-like spin": {"all_electron_a_in_HSE06_MHz": -416, "VASP's_error_percent": {"HSE06": 1, "r²SCAN": -5, "PBEsol": 2}}, "with pure p spin": {"all_electron_a_in_HSE06_MHz": -145, "VASP's_error_percent": {"HSE06": 3, "r²SCAN": -15, "PBEsol": 8}}, "VASP's_error_in_b_in_HSE06_percent": -1}}, "¹⁷O": {"I": "5/2", "γ/2π_MHz/T": -5.774, "Q_barn": -0.0256, "natural_abundance_percent": 0.038, "tests_on_radicals": {"with s-like spin": {"all_electron_a_in_HSE06_MHz": -275, "VASP's_error_percent": {"HSE06": 3, "r²SCAN": 15, "PBEsol": 6}}, "with pure p spin": {"all_electron_a_in_HSE06_MHz": -58.8, "VASP's_error_percent": {"HSE06": 5, "r²SCAN": 69, "PBEsol": 19}}, "VASP's_error_in_b_in_HSE06_percent": 2}}, "¹⁴N": {"I": "1", "γ/2π_MHz/T": 3.078, "Q_barn": 0.02044, "natural_abundance_percent": 99.632, "tests_on_radicals": {"with s-like spin": {"all_electron_a_in_HSE06_MHz": 127, "VASP's_error_percent": {"HSE06": 2, "r²SCAN": 13, "PBEsol": 5}}, "with pure p spin": {"all_electron_a_in_HSE06_MHz": 26.2, "VASP's_error_percent": {"HSE06": 6, "r²SCAN": 67, "PBEsol": 22}}, "VASP's_error_in_b_in_HSE06_percent": 3}}}, "about_the_shells": "No symmetry was imposed on the runs. The approximate point group has those of the crystal's operations that keep the nearby atoms within 0.07 Å (0.2 Å in a flexible network, if its bonds match), and the main spins and their couplings within 15%, in HSE06 or on a mesh if one was run. Spins and tensors are averaged over it, since the supercell and its k-point often have less symmetry than the defect. Where they split like nuclei by more than that, the group found is too low. A shell is the nuclei of one element that lie about as far from the defect's middle and whose principal values match within about 5% of the largest, by symmetry or by chance. Its values are their mean, and its place, neighbours and axis are those of one of them. Only the defect's own atoms, those with the most spin and the most strongly coupled are given, and none that lies nearly as close to the defect's image in the next cell. The values are for one frozen structure, whose spin can be gathered on fewer atoms than ESR finds. A real centre that hops or tunnels between like distortions shows their average, and one on another of the host's sites may differ.", "approximate_point_group": "C1", "shells": [{"nucleus": "¹³C", "count": 1, "role": "the defect's own", "place_Å": "-0.23 -1.27 -0.01", "from_the_nearest_atom_with_the_most_spin_Å": 3.06, "neighbours": "3 Si at 1.76 Å", "spin_on_each_atom": {"HSE06": -0.004, "DD-PBE0": -0.004, "r²SCAN": -0.006, "PBEsol": -0.004}, "spin_in_its_sphere_in_HSE06": {"s": -0.001, "p": -0.004}, "isotropic_a_MHz": {"HSE06": -3.91, "DD-PBE0": -4.18, "r²SCAN": -4.71, "PBEsol": -3.05}, "core's_part_of_a_in_HSE06_MHz": 0.82, "axial_b_MHz": {"HSE06": -0.52, "DD-PBE0": -0.49, "r²SCAN": -0.63, "PBEsol": -0.52}, "principal_values_in_HSE06_MHz": [-4.94, -3.63, -3.15], "axis_of_b_in_HSE06": "0.93 0.35 0.05"}, {"nucleus": "²⁹Si", "count": 1, "role": "the one with the most spin in HSE06", "place_Å": "0.59 1.13 1.70", "neighbours": "1 O at 1.64 Å and 2 N at 1.72 to 1.75 Å", "spin_on_each_atom": {"HSE06": 0.416, "DD-PBE0": 0.421, "r²SCAN": 0.419, "PBEsol": 0.383}, "spin_in_its_sphere_in_HSE06": {"s": 0.087, "p": 0.136, "d": 0.009}, "isotropic_a_MHz": {"HSE06": -802, "DD-PBE0": -815, "r²SCAN": -825, "PBEsol": -745}, "axial_b_MHz": {"HSE06": -46.8, "DD-PBE0": -47.7, "r²SCAN": -46.5, "PBEsol": -42.2}, "principal_values_in_HSE06_MHz": [-896, -756, -755], "axis_of_b_in_HSE06": "0.19 -0.09 0.98"}, {"nucleus": "²⁹Si", "count": 1, "place_Å": "-0.67 0.21 -0.85", "from_the_nearest_atom_with_the_most_spin_Å": 2.99, "neighbours": "1 O at 1.66 Å, 1 N at 1.75 Å and 1 C at 1.76 Å", "spin_on_each_atom": {"HSE06": 0.167, "DD-PBE0": 0.167, "r²SCAN": 0.165, "PBEsol": 0.163}, "spin_in_its_sphere_in_HSE06": {"s": 0.028, "p": 0.046, "d": 0.013}, "isotropic_a_MHz": {"HSE06": -259, "DD-PBE0": -261, "r²SCAN": -269, "PBEsol": -257}, "axial_b_MHz": {"HSE06": -17.1, "DD-PBE0": -17.3, "r²SCAN": -17.4, "PBEsol": -16.2}, "principal_values_in_HSE06_MHz": [-293, -244, -240], "axis_of_b_in_HSE06": "0.49 0.87 0.00"}, {"nucleus": "¹⁷O", "count": 1, "place_Å": "2.17 0.78 1.93", "from_the_nearest_atom_with_the_most_spin_Å": 1.64, "neighbours": "2 Si at 1.62 to 1.64 Å", "spin_on_each_atom": {"HSE06": 0.041, "DD-PBE0": 0.041, "r²SCAN": 0.04, "PBEsol": 0.042}, "spin_in_its_sphere_in_HSE06": {"s": 0.004, "p": 0.029}, "isotropic_a_MHz": {"HSE06": -32.0, "DD-PBE0": -32.6, "r²SCAN": -34.7, "PBEsol": -29.3}, "core's_part_of_a_in_HSE06_MHz": 4.68, "axial_b_MHz": {"HSE06": -6.61, "DD-PBE0": -6.65, "r²SCAN": -6.58, "PBEsol": -6.33}, "principal_values_in_HSE06_MHz": [-45.3, -25.8, -25.0], "axis_of_b_in_HSE06": "0.56 -0.17 0.81", "quadrupole_coupling_eQVzz/h_MHz": {"HSE06": -5.31, "DD-PBE0": -5.35, "r²SCAN": -5.06, "PBEsol": -4.99}, "η_in_HSE06": 0.21}, {"nucleus": "²⁹Si", "count": 1, "place_Å": "0.60 2.78 4.15", "from_the_nearest_atom_with_the_most_spin_Å": 2.95, "neighbours": "1 O at 1.62 Å and 3 N at 1.70 to 1.72 Å", "spin_on_each_atom": {"HSE06": 0.012, "DD-PBE0": 0.011, "r²SCAN": 0.012, "PBEsol": 0.013}, "spin_in_its_sphere_in_HSE06": {"s": 0.004, "p": 0.006, "d": 0.002}, "isotropic_a_MHz": {"HSE06": -32.5, "DD-PBE0": -32.0, "r²SCAN": -34.5, "PBEsol": -34.9}, "axial_b_MHz": {"HSE06": -2.29, "DD-PBE0": -2.29, "r²SCAN": -2.36, "PBEsol": -2.28}, "principal_values_in_HSE06_MHz": [-37.1, -30.3, -30.1], "axis_of_b_in_HSE06": "0.35 -0.17 0.92"}, {"nucleus": "¹⁴N", "count": 1, "place_Å": "0.22 2.64 2.49", "from_the_nearest_atom_with_the_most_spin_Å": 1.75, "neighbours": "3 Si at 1.70 to 1.75 Å", "spin_on_each_atom": {"HSE06": 0.051, "DD-PBE0": 0.051, "r²SCAN": 0.051, "PBEsol": 0.051}, "spin_in_its_sphere_in_HSE06": {"s": 0.009, "p": 0.026}, "isotropic_a_MHz": {"HSE06": 25.9, "DD-PBE0": 26.3, "r²SCAN": 27.8, "PBEsol": 24.6}, "core's_part_of_a_in_HSE06_MHz": -1.56, "axial_b_MHz": {"HSE06": 2.33, "DD-PBE0": 2.34, "r²SCAN": 2.38, "PBEsol": 2.23}, "principal_values_in_HSE06_MHz": [30.6, 23.9, 23.4], "axis_of_b_in_HSE06": "-0.15 0.51 0.85", "quadrupole_coupling_eQVzz/h_MHz": {"HSE06": -2.24, "DD-PBE0": -2.25, "r²SCAN": -2.14, "PBEsol": -2.1}, "η_in_HSE06": 0.09}, {"nucleus": "¹⁴N", "count": 1, "place_Å": "0.26 2.64 -2.49", "from_the_nearest_atom_with_the_most_spin_Å": 4.47, "neighbours": "3 Si at 1.70 to 1.77 Å", "spin_on_each_atom": {"HSE06": 0.056, "DD-PBE0": 0.056, "r²SCAN": 0.059, "PBEsol": 0.059}, "spin_in_its_sphere_in_HSE06": {"s": 0.006, "p": 0.034}, "isotropic_a_MHz": {"HSE06": 17.7, "DD-PBE0": 18.0, "r²SCAN": 19.7, "PBEsol": 16.6}, "core's_part_of_a_in_HSE06_MHz": -2.38, "axial_b_MHz": {"HSE06": 2.8, "DD-PBE0": 2.78, "r²SCAN": 2.99, "PBEsol": 2.82}, "principal_values_in_HSE06_MHz": [23.3, 15.0, 14.8], "axis_of_b_in_HSE06": "-0.36 -0.51 0.78", "quadrupole_coupling_eQVzz/h_MHz": {"HSE06": -2.12, "DD-PBE0": -2.15, "r²SCAN": -2.02, "PBEsol": -1.96}, "η_in_HSE06": 0.11}, {"nucleus": "¹⁴N", "count": 1, "place_Å": "-0.33 -0.07 2.52", "from_the_nearest_atom_with_the_most_spin_Å": 1.72, "neighbours": "3 Si at 1.69 to 1.74 Å", "spin_on_each_atom": {"HSE06": 0.034, "DD-PBE0": 0.034, "r²SCAN": 0.033, "PBEsol": 0.034}, "spin_in_its_sphere_in_HSE06": {"s": 0.005, "p": 0.019}, "isotropic_a_MHz": {"HSE06": 16.0, "DD-PBE0": 16.1, "r²SCAN": 17.1, "PBEsol": 15.6}, "core's_part_of_a_in_HSE06_MHz": -1.17, "axial_b_MHz": {"HSE06": 1.7, "DD-PBE0": 1.7, "r²SCAN": 1.68, "PBEsol": 1.65}, "principal_values_in_HSE06_MHz": [19.4, 14.5, 14.2], "axis_of_b_in_HSE06": "-0.10 -0.55 0.83", "quadrupole_coupling_eQVzz/h_MHz": {"HSE06": -1.92, "DD-PBE0": -1.94, "r²SCAN": -1.81, "PBEsol": -1.78}, "η_in_HSE06": 0.35}], "agreement_between_methods": {"about": "Each is against HSE06. The overlap is 1 − Σ|s − s′|/Σ(|s| + |s′|) over all atoms, and is 1 where their spins are the same. The counts and the mean are over the shells above that have a principal value of 5 MHz or more in HSE06, and the mean is of the changes' sizes, in the principal value whose axis lies nearest to that of HSE06's largest.", "DD-PBE0": {"overlap_of_the_atoms'_spins": 0.99, "shells_with_the_same_sign_of_a": "7 of 7", "same_strongest_shell": true, "mean_change_in_the_largest_principal_value_percent": 1}, "r²SCAN": {"overlap_of_the_atoms'_spins": 0.99, "shells_with_the_same_sign_of_a": "7 of 7", "same_strongest_shell": true, "mean_change_in_the_largest_principal_value_percent": 6}, "PBEsol": {"overlap_of_the_atoms'_spins": 0.96, "shells_with_the_same_sign_of_a": "7 of 7", "same_strongest_shell": true, "mean_change_in_the_largest_principal_value_percent": 5}}, "host_crystal": {"space_group": "Cmc2_1", "primitive_cell_Å": ["0.0000 0.0000 4.8559", "4.4423 2.7505 0.0000", "-4.4423 2.7505 0.0000"], "supercell_matrix": [[-2, 2, 1], [-2, -2, -1], [0, -2, 1]], "nearest_image_Å": 13.5}, "run_times": ["a rough start in PBEsol or PBEsol+U, an HSE06 relaxation, and the couplings in HSE06 and then in the three other methods, in VASP (159 atoms): 3,884 s on 16 vCPUs (AMD EPYC)."]}